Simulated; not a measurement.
{"formula": "RaFe2I8", "space_group": "P-1", "property": "orbital make-up of the electronic states", "method": {"name": "r²SCAN+U+rVV10 (U = 2.5 eV on Fe), with Löwdin's projections of the states", "program": "our DFT code", "known_error": "In our tests on eleven compounds of Cr to Ni, VASP's U, which acts on other orbitals than our DFT code's, gave the d states 1 to 9 points more of the valence edge, in one made the lowest empty state another band's, and moved the d states' centre up by up to 0.4 eV and the anion's p down by up to 0.6 in the five where those were compared, while another choice of orbitals often changes a share by 10 to 60% of itself."}, "notes": ["Our DFT code projects the states on free atoms' orbitals, made orthogonal by Löwdin's method, and our own script averages over energy, so counts and shares are approximate.", "A shell's centre is the mean energy of the middle 80% of its filled states, over all its element's atoms, and its marks are the means around their 10% and 90% points. Its count includes its share of the bonds, so a formally empty shell has one too.", "Energies are from the valence-band top, and states are counted down to −12 eV, or −17 for I 5p. A shell may have gaps between its marks, so its centre is a mean and needn't be a level. Weight in a distant band can pull a mark far out, and the centre too.", "The U lowers the filled states of the shell that it acts on and raises the empty ones, so these figures depend on its size.", "The shares of the highest filled and the lowest empty state are means over any states that are degenerate with them. Those within 0.3 eV can differ, since a flatter band nearby can outweigh that state.", "The rest of the states lies in shells that aren't named, such as most elements' outer s, or in no orbital, as between the atoms. Most metals' empty p shells aren't projected on, so their neighbours' counts and shares take in part of that weight.", "The empty d shell of Ra is projected on for the shares, and not for the counts.", "The d shell of Ra is wide enough to take in part of the neighbours' states, so its weight in the filled states can be too high.", "These states are calculated without spin–orbit coupling, which would split I 5p.", "The remaining notes are on the crystal's structure and ground state.", "Nearly all the compounds of Ra from which the hull is built are copies of like elements' compounds, so a missing competing phase is likelier than usual.", "In our tests on five chlorides and bromides, the gap in r²SCAN with a U was up to 1.5 eV too narrow.", "With spin–orbit coupling a gap in r²SCAN+U+rVV10 is usually too narrow, so it needn't be nearer the real one than the gap without.", "r²SCAN+U+rVV10 can choose the wrong magnetic order, or give one to a crystal that really has none."], "caution": "The crystal's structure or ground state is in some doubt; see the notes after the results.", "structure": {"cell": {"a": 7.795, "b": 8.05, "c": 8.479, "alpha": 73.34, "beta": 88.63, "gamma": 74.3}, "sites": [["Ra", "1a", 0, 0, 0], ["Fe", "2i", 0.3421, 0.3738, 0.8065], ["I", "2i", 0.184, 0.7121, 0.7377], ["I", "2i", 0.1922, 0.2343, 0.6313], ["I", "2i", 0.3335, 0.2041, 0.1099], ["I", "2i", 0.3356, 0.6486, 0.2768]], "relaxed_in": "r²SCAN+U+rVV10 (U = 2.5 eV on Fe)", "starting_structure": "a guess, made by putting other elements into another crystal's structure, with its cell estimated from like compounds, by learned potentials and a fit to DFT's volumes"}, "values": {"filled_shells": {"Fe 3d": {"electrons_per_atom": 6.1, "centre_eV": -5.45, "lower_mark_eV": -6.2, "upper_mark_eV": -1.4}, "I 5p": {"electrons_per_atom": 5.5, "centre_eV": -1.35, "lower_mark_eV": -2.8, "upper_mark_eV": -0.3}}, "shares_within_0.3_eV_of_the_valence_band_top_percent": {"I 5p": 95, "Fe 3d": 3, "Ra 6d": 1, "the rest": 1}, "shares_within_0.3_eV_of_the_conduction_band_bottom_percent": {"Fe 3d": 67, "I 5p": 29, "Ra 6d": 1, "the rest": 3}, "shares_of_the_highest_filled_state_percent": {"I 5p": 96, "Fe 3d": 3, "the rest": 1}, "shares_of_the_lowest_empty_state_percent": {"Fe 3d": 70, "I 5p": 24, "Ra 6d": 2, "the rest": 4}}, "ground_state": {"method": "r²SCAN+U+rVV10", "program": "our DFT code", "energy_above_hull_meV_per_atom": 89, "magnetic_order": "antiferromagnetic"}, "notes_on_the_results": {"notes": ["The remaining notes are on the crystal's structure and ground state.", "The crystal's relaxation began in space group C2/m with 11 atoms in the primitive cell, and didn't keep that symmetry.", "The pattern of the opposed spins is in doubt, since the order that was lowest in rougher runs seems to lack a change of structure by which the ground state gained.", "The ground state's band edges weren't searched for again with spin–orbit coupling, so its gap with that may be too wide."]}, "run_times": {"this_property": ["Our DFT code, r²SCAN+U+rVV10 single point with density of states, 2 runs (22 atoms, 3×3×3 k-mesh, 210-point k-mesh for the density of states, spin-polarised): 6.7 to 8.0 min each on 16 vCPUs (Intel Xeon).", "Of these, the runs added for the analysis of the shells (methods run: r²SCAN+U+rVV10) used 2.1 vCPU-hours.", "Of these, the runs added for the analysis of the band edges (methods run: r²SCAN+U+rVV10) used 1.8 vCPU-hours.", "A calculation may also rest on runs that weren't added for it."]}}